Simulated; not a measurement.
{"step": "TiCpCl3* → Ti(cyclo[CCHCHCHCH])Cl3* + H*", "covered_by": "H*, 24 in the cell, or 17.1 a nm²", "abbreviations": {"Cp": "cyclopentadienyl, C5H5"}, "face": "Al₃Ti(110)", "about": "Part of a network of reactions for the thermal atomic layer deposition of Al3Ti on itself. The slab was cut from the crystal at rev-vdW-DF2's lattice (a = 3.833, c = 8.610 Å), and is 8.1 Å thick, with its lowest 57% of atoms held and Al outermost. In rev-vdW-DF2 it had the lowest surface energy of 23 endings of 9 low-index faces that aren't polar, each in its smallest cell, at chemical potentials midway between those of the film's equilibria with its two neighbouring solids. In rev-vdW-DF2's tests of this slab with Cl, CO and an adatom, a finer k-mesh than the energies' moved an energy of adsorption by up to 0.03 eV (1.9%), a wider cell (where the site was the same) by 0.007 eV (0.5%), and more held layers by 0.07 eV (4.5%), where the percentages are of those energies' mean size.", "method": "Plane-wave PAW DFT in our DFT code. rev-vdW-DF2 made the structures and vibrations, from starts that learned potentials proposed, and r²SCAN+rVV10, optB88-vdW and RPBE are single points on those structures. optB88-vdW is close kin to rev-vdW-DF2, so their agreement shows little. RPBE has no dispersion, so it binds large fragments too weakly, to the slab and to each other. A star marks what is adsorbed. Energies are electronic, with no zero-point energy unless they say so. PET-MAD ran with D3 dispersion. The slab is Al66Ti18, with its lowest 48 atoms held, in a cell of 1.40 nm² by 27.5 Å, with a dipole correction. Its k-mesh is 2×2 shifted for structures and 3×3 shifted for energies, which are extrapolated from a Gaussian smearing of 0.2 eV. Each energy had a search for lower electronic states. rev-vdW-DF2's also tested for a magnet, and the other methods have spin only where it found one. In a bond or a structure the slab's atoms are marked (s) and the layer's (l), and z is from the slab's highest atom under the layer alone. Atoms count as bonded within 1.22 times the sum of their covalent radii plus 0.1 Å, and hollows of different stacking aren't told apart. Wavenumbers are with the slab held still, so by the reduced mass the stretch of a bond to one of its atoms is too low, by up to about half where that atom is much the lighter. The layer is held still too, so the stretch of a heavy atom's bond to one of its light atoms can be several times too low. The layer's copies are spectators, and whatever the equation names is added to them. Every structure has that same count, which stay whole on the slab but are arranged anew, and its energy is taken against the layer alone, as its own search arranged it, which needn't be the lowest way. What is added can squeeze the spectators into the rest of a small cell, which can cost more than on a wide face at this coverage. Only a metal atom that is added, bare or in a complex, may bond to spectators, and not if one of its ligands is their like. Any other bond to one counts as another species, and so as another step. Whether such a layer would form, or last at a process's temperature, isn't tested here. Each reactant and product is at its lowest found, in a cell of its own with the whole layer. But TiCpCl3* was sought by landing the free molecule, so a lower form may lie behind a barrier. A path may pass through such a form, and the values still count from the given one.", "the_layer_alone_in_rev-vdW-DF2": {"copies_by_their_bonds": {"H to 2 Al": 11, "H to 1 Al and 1 Ti": 8, "H to 2 Al and 1 Ti": 5}}, "search": "The learned potential PET-MAD began 18 scans and 40 guesses with the bonds half made, tried tops in 112 further arrangements of the spectators, and refined the lowest. DFT tried 1 of its lowest paths, and a lower one may exist. Moves between sites, of the spectators too, are taken to be faster than the step.", "known_errors": ["Against 15 barriers of small molecules on Ru, Rh, Ir and NiAl, derived from measurements (three are those of functionals that match molecular beams, one of them RPBE), the mean absolute error was 0.41 eV (46% of the mean size) in rev-vdW-DF2, 0.50 (55%) in r²SCAN+rVV10, 0.35 (39%) in optB88-vdW and 0.16 (18%) in RPBE. On average rev-vdW-DF2 put the 7 from the gas 0.56 eV (77%) too low, the 5 splittings on the surface 0.29 eV (31%) too low and the 3 recombinations 0.28 eV (22%) too high. In rev-vdW-DF2, 29 differences between them of over 0.2 eV (0.87 on average) were 58% off, and 86% had the right sign. So rev-vdW-DF2 missed our pass mark (0.2 eV and 25%, with differences under 50% off and 85% right in sign). RPBE met it. Trends between faces are barely tested. No measured case had a halogen, a precursor or a large ligand, or was on Mo or a silicide.", "In all 26 whole reactions that were checked against tabulated enthalpies (of metal halides, carbonyls and RuO₄), all four methods put the way from the gaseous precursor to the film too far uphill, by a mean 1.6 to 1.9 eV a molecule (47% to 57% of the mean size). Their spread doesn't show this error, and how it's shared among the steps is unknown.", "That check is of clean faces. Among spectators only two values were checked, water's binding among O on Ru and CO's barrier to burning among O on Rh (with 0.44 of a layer, against the measured 0.5), and the mean absolute error was 0.18 eV (20% of the mean size) in rev-vdW-DF2, 0.33 (37%) in r²SCAN+rVV10, 0.18 (21%) in optB88-vdW and 0.27 (30%) in RPBE. These are too few for a pass.", "A lower arrangement may exist. A fragment that is no step's reactant has seldom had such a start.", "Of 161 random states and tops on covered faces, a search twice as long from another seed found one lower by over 0.1 eV for 29 (18%), by 1.12 eV at most, and only a higher one for 25. It found one for 1 of the 2 that had none.", "In 14 random cases with no spin in the narrower cells, VASP's r²SCAN+rVV10 gave the saddles' heights over their two ends within 0.008 eV of this program's on average (1.0% of their mean size), and 0.04 eV at worst."], "outcome": "The top is a saddle that was converged on DFT's forces, with a negative curvature along its mode. DFT relaxations from its two sides gave the structures before and after it. Those could stop at 0.05 eV/Å, so either may be a shelf and no true minimum.", "top_above_the_reactants_eV": {"covered": {"rev-vdW-DF2": 1.22, "r²SCAN+rVV10": 1.45, "optB88-vdW": 1.23, "RPBE": 1.33, "range": "0.23 eV, 18% of their mean size (0.23 eV without RPBE)"}, "clean": {"rev-vdW-DF2": 1.0, "r²SCAN+rVV10": 1.03, "optB88-vdW": 1.14, "RPBE": 1.69}}, "top_above_the_free_molecule_eV": {"covered": {"rev-vdW-DF2": 0.11, "r²SCAN+rVV10": -0.06, "optB88-vdW": -0.02, "RPBE": 1.59, "range": "1.65 eV, 371% of their mean size (0.17 eV without RPBE)", "signs": "differ"}, "clean": {"rev-vdW-DF2": 0.08, "r²SCAN+rVV10": -0.09, "optB88-vdW": 0.07, "RPBE": 1.58}}, "rise_of_the_top_from_the_clean_face_eV": {"rev-vdW-DF2": 0.03, "r²SCAN+rVV10": 0.03, "optB88-vdW": -0.09, "RPBE": 0.01, "range": "0.12 eV, of values near zero (0.12 eV without RPBE)", "signs": "too near zero to tell"}, "rates": {"about": "By transition-state theory, at kT/h over the highest in free energy of the top and the two sides, with no tunnelling, diffusion or count of equivalent paths. Where two fragments meet, a constant is per site, and is to be multiplied by both coverages. The adsorbate's atoms vibrate harmonically on a rigid slab, with imaginary modes and those under 50 cm⁻¹ raised to that, which understates the entropy of what is loosely bound. They leave out the layer's own vibrations and the entropy of its arrangements. The products apart have no energy here, so no rise to them is counted.", "°C": [200, 300, 400], "forward": {"rev-vdW-DF2_zero_point_change_to_the_top_eV": -0.21, "rev-vdW-DF2_prefactor_over_the_top_at_300_°C_per_s": "7.6e+12", "log10_rate_constant_per_s": {"rev-vdW-DF2": [2.0, 3.9, 5.3], "r²SCAN+rVV10": [-0.4, 1.9, 3.6], "optB88-vdW": [1.9, 3.9, 5.3], "RPBE": [0.8, 3.0, 4.5], "range": [2.4, 2.0, 1.7], "range_without_RPBE": [2.4, 2.0, 1.7]}}, "from_the_gas": {"about": "Of an ideal gas that is trapped at every collision, and then either leaves or takes this step, on 15 sites a nm². It assumes a free way to where the path begins, which may be a ready hole in the layer, so the real chance may be orders of magnitude lower.", "collisions_per_site_and_s_at_10_Pa": [5500.0, 5000.0, 4600.0], "log10_chance_per_collision_if_the_way_in_is_free": {"rev-vdW-DF2": [-5.0, -5.0, -4.9], "r²SCAN+rVV10": [-3.2, -3.4, -3.6], "optB88-vdW": [-3.7, -3.8, -3.9], "RPBE": [-20.8, -18.0, -15.9], "range": [17.6, 14.6, 12.3], "range_without_RPBE": [1.8, 1.6, 1.3]}}}, "in_rev-vdW-DF2": {"apart": {"TiCpCl3*": "Cl to 1 Al (×3); Ti to a spectator's H", "H*": "H to 2 Al"}, "along_the_path": {"before": {"eV_against_the_top_on_the_structures_mesh": -0.86, "parting_C8–H9_Å": 1.09, "bonded": "Ti to 1 Al; Cl to 1 Al (×2)"}, "top": {"eV_against_the_top_on_the_structures_mesh": 0.0, "parting_C8–H9_Å": 1.46, "bonded": "C to 1 Al; H to 2 Al; Cl to 1 Al (×2)"}, "after": {"eV_against_the_top_on_the_structures_mesh": -0.69, "parting_C8–H9_Å": 2.42, "bonded": "C to 1 Al; H to 3 Al; Cl to 1 Al (×2)"}}, "at_the_top": {"bonds_to_the_slab_Å": {"C8–Al(s)": [2.09], "H9–Al(s)": [1.87, 2.0], "Cl12–Al(s)": [2.33], "Cl14–Al(s)": [2.4]}, "own_bonds_Å": {"Ti1–C2": 2.36, "Ti1–C4": 2.36, "C2–C4": 1.41, "Ti1–C6": 2.27, "C4–C6": 1.42, "Ti1–C8": 2.24, "C6–C8": 1.45, "Ti1–C10": 2.24, "C2–C10": 1.42, "C8–C10": 1.46, "Ti1–Cl12": 2.44, "Ti1–Cl13": 2.24, "Ti1–Cl14": 2.4}, "bader_charge_e": -1.78, "bader_charges_e": {"Ti1": 1.7, "C2": -0.11, "C4": -0.12, "C6": -0.17, "C8": -0.66, "C10": -0.18, "Cl12": -0.75, "Cl13": -0.58, "Cl14": -0.74}, "work_function_eV": {"the_layer_alone": 4.11, "with_it": 4.33}, "moment_of_the_cell_μB": 0.46, "wavenumbers_cm-1": "1101i 45 48 59 70 80 112 126 128 177 194 202 209 244 275 324 336 372 444 576 614 712 799 806 818 832 847 902 984 1032 1055 1099 1142 1152 1265 1346 1396 1408 3105 3118 3130 3143", "to_the_nearest_spectators_Å": ["H9–H(l) 2.38", "H7–H(l) 2.46", "H11–H(l) 2.52"], "structure_Å": "Ti1 0.00 0.00 3.42; C2 -1.82 -1.33 4.14; H3 -2.34 -1.12 5.07; C4 -0.71 -2.18 3.99; H5 -0.24 -2.76 4.78; C6 -0.27 -2.11 2.64; H7 0.59 -2.64 2.22; C8 -1.12 -1.19 1.90; H9 -1.95 -1.57 0.75; C10 -2.06 -0.70 2.89; H11 -2.85 0.03 2.69; Cl12 -0.82 2.21 2.81; Cl13 0.73 0.46 5.49; Cl14 2.06 0.15 2.20; Al(s) -0.64 -0.46 0.00; Al(s) -3.29 -0.51 -0.28; Al(s) -0.70 2.83 0.56; Al(s) 2.32 -0.51 -0.09; H(l) -0.59 -3.24 -0.26; H(l) 1.70 -3.35 0.14; H(l) -4.60 0.06 0.88"}}, "notes": ["In RPBE the reactant lies above the free molecule at this structure, so barriers and rates from that state mean little there."], "doubts": ["The barrier to getting through the layer from the gas has no estimate here, and may be what limits this step.", "Some of these results are doubtful; see the notes after them."], "notes_on_the_results": {"doubts": ["TiCpCl3* on the clean face has a moment in r²SCAN+rVV10 that differs from rev-vdW-DF2's by over 2 μB, so that energy may include the slab's own magnetism.", "The top, with the layer, moves an atom of the slab by about 1.23 Å, so it doesn't simply lie on the face as that was cut.", "The clean face's top has a moment in r²SCAN+rVV10 that differs from rev-vdW-DF2's by over 2 μB, so that energy may include the slab's own magnetism."]}, "run_times": ["a search for a fragment's layers with the learned potential PET-MAD (117 atoms): 3,284 s on 16 vCPUs (AMD EPYC).", "anneals by molecular dynamics, and relaxations with a learned potential, and not DFT (108 atoms): 107 s on one shared H100.", "relaxations with a learned potential, and not DFT (108 atoms): 2 s on one shared H100.", "rev-vdW-DF2 relaxation of a slab in our DFT code, 5 runs (108 atoms): 65 to 131 s each on 16 vCPUs (AMD EPYC, Intel Xeon).", "rev-vdW-DF2 single point on a slab in our DFT code, with a search for lower electronic states, 3 runs (108 atoms): 59 to 300 s each on 16 vCPUs (AMD EPYC, Intel Xeon).", "a search for a fragment's poses with the learned potential PET-MAD (98 atoms): 446 s on 16 vCPUs (AMD EPYC).", "a search for a step's saddles with the learned potential PET-MAD, 2 runs (98 to 122 atoms): 1,756 to 2,893 s each on 16 vCPUs (AMD EPYC, Intel Xeon).", "a search for a fragment's poses among spectators with the learned potential PET-MAD (122 atoms): 615 s on 16 vCPUs (Intel Xeon).", "rev-vdW-DF2 search for a saddle and its ends in our DFT code, with the learned potential PET-MAD choosing the steps (122 atoms): 853 s on 16 vCPUs (AMD EPYC).", "r²SCAN+rVV10 single point on a slab in our DFT code, with a search for lower electronic states (108 atoms): 124 s on 16 vCPUs (AMD EPYC).", "optB88-vdW single point on a slab in our DFT code, with a search for lower electronic states (108 atoms): 44 s on 16 vCPUs (AMD EPYC).", "RPBE single point on a slab in our DFT code, with a search for lower electronic states (108 atoms): 29 s on 16 vCPUs (AMD EPYC).", "rev-vdW-DF2 single point on a slab in our DFT code, with a search for lower electronic states (122 atoms): 187 s on 32 vCPUs (AMD EPYC).", "r²SCAN+rVV10 single point on a slab in our DFT code, with a search for lower electronic states (122 atoms): 697 s on 32 vCPUs (AMD EPYC).", "optB88-vdW single point on a slab in our DFT code, with a search for lower electronic states (122 atoms): 156 s on 32 vCPUs (AMD EPYC).", "RPBE single point on a slab in our DFT code, with a search for lower electronic states (122 atoms): 90 s on 32 vCPUs (AMD EPYC).", "rev-vdW-DF2 force constants of an adsorbate by finite differences in our DFT code, 3 runs (122 atoms): 746 to 934 s each on 16 vCPUs (AMD EPYC, Intel Xeon)."]}